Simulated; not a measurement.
{"formula": "PbAm3I8", "space_group": "P3m1", "property": "band gap", "method": {"name": "HSE06, without phonons or spin–orbit coupling", "program": "our DFT code", "known_error": "We have no test on such magnets, and in our tests on four magnetic dioxides of actinides HSE06 missed the measured gap by 0.3 eV on average."}, "notes": ["With americium this gap may depend on the code: in our one test, of its diiodide, VASP's was 0.4 eV narrower than our DFT code's.", "Spin–orbit coupling, which is left out, may narrow this gap.", "In our tests on 186 insulators with lead, it took 0.3 eV off the gap in the median, and up to 1.4.", "HSE06 with spin–orbit coupling isn't set up here for magnets.", "The remaining notes are on the crystal's structure and ground state.", "Nearly all the compounds of Am from which the hull is built are copies of like elements' compounds, so a missing competing phase is likelier than usual.", "A partly filled 5f shell has several states in r²SCAN, and a calculation can end in one that is up to 0.1 eV per atom above the lowest, with another gap and another ranking of the magnetic orders. In our tests against measurement, r²SCAN bound trivalent americium too weakly, by about 0.8 eV for each Am atom, and tetravalent by 0.4. So it can make americium divalent where it really isn't.", "The ground state's moments on americium are the spins alone, without the orbital moments that spin–orbit coupling brings. In trivalent americium, the usual kind, the orbital moment cancels the spin, so americium may really have no moment.", "r²SCAN puts the filled 5f levels of americium too high and the empty ones too low, so the real gap may be much wider than r²SCAN's, as it was by 1.5 to 2 eV in our tests of three dioxides.", "r²SCAN+rVV10 can choose the wrong magnetic order, or give one to a crystal that really has none."], "caution": "The crystal's structure or ground state is in some doubt; see the notes after the results.", "values": {"band_gap_eV": 1.47, "gap_type": "direct", "valence_top_at": "A", "conduction_bottom_at": "A", "least_direct_gap_eV": 1.47, "band_gap_with_spin_orbit_eV": null}, "structure": {"cell": {"a": 4.569, "c": 28.189}, "sites": [["Pb", "1a", 0, 0, 0], ["Am", "1a", 0, 0, 0.2498], ["Am", "1b", "1/3", "2/3", 0.5], ["Am", "1b", "1/3", "2/3", 0.7496], ["I", "1a", 0, 0, 0.4344], ["I", "1a", 0, 0, 0.684], ["I", "1b", "1/3", "2/3", 0.1841], ["I", "1b", "1/3", "2/3", 0.9334], ["I", "1c", "2/3", "1/3", 0.0665], ["I", "1c", "2/3", "1/3", 0.3154], ["I", "1c", "2/3", "1/3", 0.5656], ["I", "1c", "2/3", "1/3", 0.8152]], "relaxed_in": "r²SCAN+rVV10", "starting_structure": "a guess, made by putting other elements into another crystal's structure, with its cell estimated from like compounds, by learned potentials and a fit to DFT's volumes"}, "ground_state": {"method": "r²SCAN+rVV10", "program": "our DFT code", "energy_above_hull_meV_per_atom": 10, "band_gap_eV": 0.51, "band_gap_with_spin_orbit_eV": 0.0, "magnetic_order": "ferromagnetic", "kind_of_order_is_decided_in_this_method": false}, "notes_on_the_results": {"notes": ["Both edges belong to the majority spin.", "The remaining notes are on the crystal's structure and ground state.", "The magnetic order is undecided, since the lowest states are too close to rank with confidence."]}, "run_times": {"this_property": ["Our DFT code, HSE06 single point with band energies (12 atoms, 25 k-points, bands at 5 k-points, spin-polarised): 7.3 min on 16 vCPUs (Intel Xeon).", "Our DFT code, PBEsol+U single point (12 atoms, 16 k-points, spin-polarised): 62 s on 4 vCPUs (Intel Xeon).", "Our DFT code, HSE06 single point (12 atoms, 25 k-points, spin-polarised): 4.0 min on 16 vCPUs (Intel Xeon).", "Together these used 3.1 vCPU-hours."]}}